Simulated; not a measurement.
{"formula": "Ti3PtO", "space_group": "I4/mcm", "property": "electric field gradients and quadrupole couplings", "method": {"name": "r²SCAN", "program": "dft", "known_error": "In our tests on 74 crystals, none a known magnet or with a U, 83 quadrupole couplings lay typically 10% from the measured ones, but small ones can be far off, and in four salts with nearly degenerate d orbitals Fe's Mössbauer splittings were mostly 1.6 to 3 times too large."}, "notes": ["The gradients are for atoms at rest. Vzz is the tensor's principal value of largest size. A coupling is the size of eQVzz/h, for the isotope's tabulated quadrupole moment Q (Stone, IAEA, INDC(NDS)-0833, 2021). A site's number counts its element's sites in the structure's order.", "Spin–orbit coupling is left out, which can move the gradients at and beside Pt. In our tests it moved some heavy elements' by next to nothing, and Bi's in Bi₂Se₃ by over half.", "The gradients are those of the magnetic state, whose order, uneven filling of the orbitals or slight distortion can give a site a gradient or an asymmetry that the structure's symmetry forbids. Where it makes a site's atoms differ, the largest is given. An NQR line leaves out the hyperfine field of that order, which would split it."], "caution": "Some of these results are doubtful; see the notes after them.", "structure": {"cell": {"a": 5.682, "c": 8.415}, "sites": [["Ti", "4a", 0, 0, 0.25], ["Ti", "8h", 0.2077, 0.7077, 0], ["Pt", "4b", 0, 0.5, 0.25], ["O", "4c", 0, 0, 0]], "relaxed_in": "r²SCAN", "starting_structure": "a calculated one, made by putting other elements into a structure from the Materials Project or the Crystallography Open Database and relaxing it with the learned potential PET-OMat"}, "values": {"sites": {"Ti1": {"Vzz_1e21_V_per_m2": -0.47, "asymmetry": 0.0, "Vzz_axis": "along c (towards a neighbouring O)", "isotope": "49Ti", "quadrupole_coupling_size_MHz": 2.81, "highest_NQR_line_MHz": 0.603}, "Ti2": {"Vzz_1e21_V_per_m2": 0.75, "asymmetry": 0.27, "Vzz_axis": "along c", "isotope": "49Ti", "quadrupole_coupling_size_MHz": 4.5, "highest_NQR_line_MHz": 0.957}, "Pt": {"Vzz_1e21_V_per_m2": null}, "O": {"Vzz_1e21_V_per_m2": 0.76, "asymmetry": 0.0, "isotope": "17O", "quadrupole_coupling_size_MHz": 0.471, "highest_NQR_line_MHz": 0.141}}}, "ground_state": {"method": "r²SCAN", "program": "dft", "energy_above_hull_meV_per_atom": 0, "magnetic_order": "ferromagnetic"}, "notes_on_the_results": {"notes": ["In 10²¹ V/m², Vzz comes out as −2.3 (asymmetry 0.00) at Pt. That isn't given as a value, since it's what is left of large parts that cancel, on which our codes have disagreed.", "At O, a coarser mesh of k-points may change the gradient by up to a quarter, or by 0.04 × 10²¹ V/m² where it is small.", "The remaining notes are on the crystal's structure and ground state.", "DFT often gives a metal weak moments that the real one lacks, so this one's may not be real."]}, "run_times": {"this_property": ["r²SCAN single point with electric field gradients, 2 runs (10 atoms, spin-polarised): 30 s (11×11×11 k-mesh) and 46 s (2,800 k-points) on 16 vCPUs (AMD EPYC)."]}}